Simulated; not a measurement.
{"property": "capture of carriers at a defect's level", "host": "monoclinic HfO₂", "formula": "HfO2", "space_group": "P2_1/c", "defect": "Al on a site of Hf next to an interstitial Cu", "symbol": "Al_Hf–Cu_i", "level": "(+1/0)", "series": ["Capture at the levels of Al_Hf–Cu_i in monoclinic HfO₂", "Capture at the (+1/0) level of Al_Hf in monoclinic HfO₂, alone and with a neighbouring defect", "Capture at the (+1/0) level of Cu_i in monoclinic HfO₂, alone and with a neighbouring defect"], "method": "Every value is calculated by DFT, and not measured, in our plane-wave PAW DFT code. Each is under its method's name: the screened hybrid HSE06; DD-r²SCAN, which is r²SCAN with a share of 1/ε∞ = 0.22 of unscreened exact exchange; the middle-range hybrid HISS; or plain r²SCAN, whose gap is too narrow. The cell has 144 sites, on r²SCAN's lattice, with one mean-value k-point and smooth cutoffs centred on 510 eV (HSE06 and HISS) and 540 eV (DD-r²SCAN and r²SCAN). Each charge's start came from a search of many sites, shapes and spins in r²SCAN and HSE06, on an earlier build. HSE06 relaxed those starts. To find two states that a downhill path joins, one charge's structure is then given the other charge and relaxed. Each method relaxed both states at those spins, and followed each along the line through the minima, with closed shells kept unpolarised. Lower electronic states were searched for at both minima's structures, and not at the other points. The points take a looser SCF tolerance than the default, which moved a test's energy by under 0.2 meV. Where the carrier leaves its orbital on the defect, the difference of the two curves is extended as a straight line. Levels have Kumagai and Oba's correction (Phys. Rev. B 89, 195205), and count from that method's own band edges. The ions beyond the cell are added, as a second vibration that a point charge displaces, to the relaxation energies, Huang–Rhys factors, light, barriers and cross-sections. Cross-sections follow Alkauskas, Yan and Van de Walle (Phys. Rev. B 90, 075202), on each method's anharmonic curves. All take HSE06's electron–phonon coupling with the bands within 26 meV of the edge, uncorrected for the cell's charge, and a point charge's Sommerfeld factor at HSE06's harmonic mean mass. That analysis is by our own code. There is no spin–orbit coupling, dispersion term, vibrational entropy or narrowing of the gap by vibrations.", "lab_check": {"result": "This kind missed most of the marks that were set before it was compared with measurements. Only its levels passed. The figures are HSE06's, mostly for Si, Ge and GaN, and no gate oxide or silicon nitride was checked.", "levels": "Passed in HSE06 and DD-r²SCAN, and missed in the other two. 55 of 57 were found, and missed by 0.13 eV on average (10% of the gap), and by up to 0.67. DD-r²SCAN's missed by 0.13, HISS's by 0.18 and r²SCAN's by 0.28. Differences within a host missed by 0.14 eV, which is 90% of their mean size, though those over 0.2 eV had the right sign in 93% of pairs. The only three in oxides (Ga₂O₃ and ZnO) were all about 0.4 eV too shallow (34 to 71% of their depth). HSE06's gaps of GaN and AlN are 8% too narrow, and the other hybrids' 5 to 16% too wide. Oxides' gaps may be further off.", "relaxation_energies": "Missed. 20 were too large by 0.17 eV on average (53% of the measured mean), as an offset and not a factor, and the other hybrids' were larger still. In GaN about 0.07 eV of that comes from how the measured ones are defined. Changes within a host were good to 28%, and those over 0.1 eV had the right sign in 96% of pairs. Ten phonon energies were 37% too low, largely as they leave out the ions beyond the cell.", "light": "Missed. All 16 energies were too low, by 0.45 eV on average (17%; DD-r²SCAN's missed by 12% and HISS's by 11%) and by up to 1.3 in ZnO, though changes over 0.2 eV within a host all had the right sign. Ten widths in GaN were within 11% on average, but their order was unreliable.", "cross_sections": "Missed badly. 30 of 44 got a value. The 16 that release under three times their relaxation energy were off by a median factor of 10, and by up to 10⁵. The other 14 were off by a median factor of about 6,000, and by up to 10¹⁰ or more, nearly all too low, as were all 7 at attractive centres.", "barriers": "Missed. The cross-sections' own had a value for only 11, which missed by 0.02 eV on average, or as much as their size. Of the 16 classical barriers on the curves, 8 were under 0.1 eV, and the rest were 0.12 to 2.3 eV. So a high barrier or a small cross-section here doesn't show that the real capture is slow."}, "known_error": "A random sample, of 69 levels of 25 defects, was repeated in HSE06 in a cell about twice as large, at one k-point. In gaps over 2 eV the levels moved by 0.3% of the gap on average, the relaxation energies by 1.5% of their mean and the barriers by 5% of theirs. In narrower gaps those were 1.3%, 7% and 27%, the last mostly in a few cases. Cross-sections typically moved under twofold, but at worst by over 10⁵ (in Ge). By the later, fuller set of those repeats, about one in nine distances between the minima, and one in seven Huang–Rhys factors, moved by 10% or more. Searching 26 crossings in all coordinates changed their barriers by about 20% of their mean, and lowered 5 by over 0.1 eV. In a small cell, VASP's HSE06 repeated 172 sums of the two relaxation energies to 0.3% of their mean in the wider gaps, and to 0.5% in the narrower. In one more it ended in another electronic state, and was 55% higher. A barrier that rests on an extended curve is rough. Searching 61 defects again, with three times the random moves, found a lower state at 7 of their 183 stable charges (4%).", "definitions": "Q is the mass-weighted distance along the straight line from the higher charge's minimum (x = 0) to the lower's (x = 1). A charge's relaxation energy is its energy at the other's structure above its own minimum. Its phonon energy is from the cell's curvature along Q about that minimum, and its Huang–Rhys factor counts the phonons in its relaxation. A barrier on the curves is the least classical energy at which the two states meet, with the carrier at its band's edge. Tunnelling or a crossing off the line can make a real activation energy far lower, and a repulsive centre's field adds to it. Marcus's is (released − λ)²/4λ, for the mean relaxation energy λ, where the two are within twofold. A capture is inverted if it releases more than the final charge's relaxation energy. Light's energies are vertical ones, between the level and that band's edge. They're given where they lie in the gap and both charges keep the carrier on the defect, and don't show that it glows. A width is at half height, for a Gaussian. It takes one vibration along the line for all those in the cell, and so is narrower than they would give wherever soft and stiff ones both take part. A cross-section is for direct capture by many phonons alone, into one final structure, and is the coefficient over √(3kT/m), with the density-of-states mass. It leaves out capture through excited or hydrogen-like states, other vibrations, Auger capture and light, so a real one can be far larger. The carrier is taken to be in its band, though many oxides trap holes by themselves. A host's atom between the sites, with an empty site beside it, has sometimes just swung aside by about 1 Å, with its bonds whole. A small v is a vacancy.", "notes_with_values_in_HSE06_unless_they_name_another_method": ["In this host HSE06 traps a hole with no defect, about 0.11 eV from its band's edge. So a defect binds one only by as much as its level is deeper than that."], "band_gap_eV": {"HSE06": 5.72, "DD-r²SCAN": 6.58, "HISS": 6.58, "r²SCAN": 4.59}, "level_above_valence_band_eV": {"HSE06": 2.87, "DD-r²SCAN": 3.49, "HISS": 3.44, "r²SCAN": 2.11}, "distance_between_the_minima_u½Å": {"HSE06": 4.31, "DD-r²SCAN": 4.31, "HISS": 4.27, "r²SCAN": 4.45}, "longest_move_of_an_atom_Å": {"HSE06": 0.42, "DD-r²SCAN": 0.41, "HISS": 0.41, "r²SCAN": 0.43}, "part_of_each_relaxation_energy_from_ions_beyond_the_cell_eV": 0.28, "states": [{"charge": 1, "net_spin_μB": 1, "structure_in_HSE06": "One Al lies 0.55 Å from a 7-fold site of Hf, with 5 O at 1.80 to 2.13 Å and 1 Cu at 2.49 Å. One Cu lies between the sites, with 5 O at 1.90 to 2.29 Å, 1 Al at 2.49 Å and 1 Hf at 2.69 Å. Those two atoms are 2.49 Å apart.", "relaxation_energy_eV": {"HSE06": 1.52, "DD-r²SCAN": 1.58, "HISS": 1.65, "r²SCAN": 1.36}, "phonon_energy_meV": {"HSE06": 25, "DD-r²SCAN": 25, "HISS": 26, "r²SCAN": 23}, "Huang_Rhys_factor": {"HSE06": 54.0, "DD-r²SCAN": 55.0, "HISS": 56.0, "r²SCAN": 51.0}}, {"charge": 0, "net_spin_μB": 0, "structure_in_HSE06": "One Al lies 0.55 Å from a 7-fold site of Hf, with 5 O at 1.78 to 2.05 Å and 1 Cu at 2.42 Å. One Cu lies between the sites, with 5 O at 2.00 to 2.21 Å, 1 Al at 2.42 Å and 2 Hf at 2.80 to 2.82 Å. Those two atoms are 2.42 Å apart.", "relaxation_energy_eV": {"HSE06": 1.45, "DD-r²SCAN": 1.48, "HISS": 1.56, "r²SCAN": 1.29}, "phonon_energy_meV": {"HSE06": 24, "DD-r²SCAN": 24, "HISS": 25, "r²SCAN": 22}, "Huang_Rhys_factor": {"HSE06": 52.0, "DD-r²SCAN": 53.0, "HISS": 55.0, "r²SCAN": 48.0}}], "electron_capture": {"reaction": "Al_Hf–Cu_i(+1) + e⁻ → Al_Hf–Cu_i(0)", "centre": "attractive", "energy_released_eV": {"HSE06": 2.85, "DD-r²SCAN": 3.09, "HISS": 3.14, "r²SCAN": 2.47}, "Marcus's_barrier_eV": {"HSE06": 0.31, "DD-r²SCAN": 0.4, "HISS": 0.37, "r²SCAN": 0.25}, "emitted_light_eV": {"HSE06": 1.4, "DD-r²SCAN": 1.61, "HISS": 1.58, "r²SCAN": 1.18}, "its_width_at_0_K_eV": {"HSE06": 0.5, "DD-r²SCAN": 0.51, "HISS": 0.53, "r²SCAN": 0.47}, "absorbed_light_that_frees_the_carrier_eV": {"HSE06": 4.38, "DD-r²SCAN": 4.68, "HISS": 4.79, "r²SCAN": 3.83}, "doubts_on_the_cross_section": "The coupling along the line is very weak, as it is where symmetry forbids it, so other vibrations, or a band just past the edge, may carry the capture. With the coupling at Al_Hf–Cu_i(+1) instead, HSE06 gives 2.5e-21 cm². An attractive centre often captures much faster through its hydrogen-like states.", "direct_multiphonon_cross_section_at_300_K_cm²": {"HSE06": 6.5e-20, "DD-r²SCAN": 2.5e-21, "HISS": 9.3e-21, "r²SCAN": 4.8e-19}, "its_range_among_the_hybrids_in_decades": 1.4, "in_HSE06": {"coupling_eV_per_u½Å": 0.0034, "coupling_taken_at": "Al_Hf–Cu_i(0)", "Sommerfeld_factor_at_300_K": 10.0, "coefficient_at_300_K_cm³_per_s": 6e-13, "cross_section_cm²": {"150 K": 1.3e-20, "450 K": 3.2e-19}, "its_activation_energy_near_300_K_eV": 0.09}}, "hole_capture": {"reaction": "Al_Hf–Cu_i(0) + h⁺ → Al_Hf–Cu_i(+1)", "centre": "neutral", "energy_released_eV": {"HSE06": 2.87, "DD-r²SCAN": 3.49, "HISS": 3.44, "r²SCAN": 2.11}, "barrier_rests_on_an_extended_curve_in": "HSE06, DD-r²SCAN, HISS and r²SCAN", "Marcus's_barrier_eV": {"HSE06": 0.32, "DD-r²SCAN": 0.62, "HISS": 0.52, "r²SCAN": 0.12}, "emitted_light_eV": {"HSE06": 1.34, "DD-r²SCAN": 1.9, "HISS": 1.79, "r²SCAN": 0.75}, "its_width_at_0_K_eV": {"HSE06": 0.52, "DD-r²SCAN": 0.53, "HISS": 0.54, "r²SCAN": 0.48}, "absorbed_light_that_frees_the_carrier_eV": {"HSE06": 4.32, "DD-r²SCAN": 4.97, "HISS": 5.0, "r²SCAN": 3.41}, "direct_multiphonon_cross_section_at_300_K_cm²": {"HSE06": 2.3e-19, "DD-r²SCAN": 4.4e-23, "HISS": 5.1e-22, "r²SCAN": 1.8e-16}, "its_range_among_the_hybrids_in_decades": 3.7, "in_HSE06": {"coupling_eV_per_u½Å": 0.0089, "coupling_taken_at": "Al_Hf–Cu_i(+1)", "Sommerfeld_factor_at_300_K": 1.0, "coefficient_at_300_K_cm³_per_s": 1.5e-12, "cross_section_cm²": {"150 K": 3.6e-20, "450 K": 1.2e-18}, "its_activation_energy_near_300_K_eV": 0.09}}, "agreement_between_methods": {"the_level_lies": {"in the gap's upper half": "HSE06, DD-r²SCAN and HISS", "in the gap's lower half": "r²SCAN"}, "the_lower_barrier_on_the_curves_is": {"the hole's": "HSE06 and r²SCAN", "the electron's": "DD-r²SCAN and HISS"}, "the_electron's_capture_is": {"inverted": "HSE06, DD-r²SCAN, HISS and r²SCAN"}, "the_hole's_capture_is": {"inverted": "HSE06, DD-r²SCAN, HISS and r²SCAN"}, "range_of_λ_among_the_hybrids_as_percent_of_its_mean": 8}, "atoms_in_HSE06": {"orbital_that_takes_the_carrier": "By Löwdin's projections at x = 0.5 and one k-point, which can make like atoms differ, it has 64% on Cu1 (mostly d), 8% on O4 (mostly p), 8% on O7 (mostly p), 7% on O5 (mostly p) and 7% on O6 (mostly p), and 1% on the half of the atoms that is furthest from the defect.", "bonds_and_near_distances_that_change_most_Å_from_+1_to_0": ["O8–Cu1 2.287 → 1.997", "O5–Cu1 1.943 → 2.210", "O4–Cu1 1.900 → 2.100", "O6–Cu1 1.922 → 2.078", "O7–Cu1 1.945 → 2.093", "Hf1–Cu1 2.686 → 2.799"], "columns": "atom | place at x = 0, in Å from the defect's middle | move to x = 1, in Å | moments at x = 0 and 1, in μB | Bader charges likewise", "nearest_atoms": ["Al1 | 0.69 0.12 -1.03 | -0.11 0.07 0.00 | 0.00 0.00 | 2.58 2.57", "Cu1 | -0.69 -0.12 1.03 | 0.37 -0.12 0.15 | 0.67 0.00 | 1.12 0.62", "O1 | -0.07 0.80 -2.51 | -0.04 0.03 -0.03 | 0.00 0.00 | -1.47 -1.48", "O2 | 2.15 1.23 -1.42 | -0.04 0.01 -0.01 | 0.00 0.00 | -1.51 -1.51", "O3 | 1.70 -1.31 -1.69 | -0.04 0.02 0.04 | 0.00 0.00 | -1.50 -1.49", "O4 | -0.35 1.54 0.17 | -0.01 0.04 -0.03 | 0.09 0.00 | -1.39 -1.43", "O5 | -0.92 -0.88 -0.75 | -0.05 -0.02 -0.08 | 0.08 0.00 | -1.43 -1.46", "O6 | -1.44 -1.70 1.83 | -0.06 -0.10 0.06 | 0.07 0.00 | -1.34 -1.36", "O7 | -0.92 0.76 2.75 | -0.04 0.08 0.11 | 0.08 0.00 | -1.34 -1.36", "O8 | 1.32 -1.21 0.95 | 0.04 -0.09 0.08 | 0.00 0.00 | -1.42 -1.38", "Hf1 | -2.82 -0.25 2.66 | 0.09 0.01 -0.05 | 0.00 0.00 | 2.74 2.74"]}, "curves_in_HSE06": {"columns": "x | Q in u½Å | the cell's energy in eV above its own minimum, of Al_Hf–Cu_i(+1) | of Al_Hf–Cu_i(0). Brackets mark a point that the curve leaves out, as one charge's electrons are changing their state there or before it, and a dash one that wasn't obtained.", "points": ["-1.38 | -5.94 | 2.585 | 5.455", "-1.00 | -4.33 | 1.393 | 4.085", "-0.66 | -2.84 | 0.601 | 2.942", "-0.33 | -1.40 | 0.146 | 1.969", "0.00 | 0.00 | 0.000 | 1.165", "0.25 | 1.08 | 0.084 | 0.672", "0.50 | 2.16 | 0.328 | 0.305", "0.75 | 3.23 | 0.718 | 0.078", "1.00 | 4.31 | 1.239 | 0.000", "1.34 | 5.76 | 2.083 | 0.148", "1.67 | 7.22 | (2.958) | 0.612", "2.01 | 8.66 | – | 1.418", "2.34 | 10.10 | – | 2.632"]}, "host_crystal": {"primitive_cell_Å": ["5.1136 0.0000 -0.0068", "0.0000 5.1816 0.0000", "-0.8647 0.0000 5.2237"], "supercell_matrix": [[-1, 2, -1], [1, 2, 1], [2, -1, -1]], "nearest_image_Å": 12.4, "means_over_directions_in_r²SCAN": {"optical_permittivity": 4.55, "static_permittivity": 17.6, "mean_longitudinal_optical_phonon_meV": 83}, "masses_of_one_band_and_valley_in_HSE06": {"electron": {"density_of_states": 1.6, "harmonic_mean": 1.3}, "hole": {"density_of_states": 3.1, "harmonic_mean": 2.7}}}, "run_times": ["HSE06 relaxation and search for lower electronic states in our DFT code, 3 runs (145 atoms): 33 to 35 s each on one H100.", "HSE06 in our DFT code: both charges' relaxations, the points of both curves, and the searches for lower electronic states (145 atoms): 289 s on one H100.", "HSE06 relaxation of the perfect supercell, and band edges in the primitive cell, in our DFT code (144 atoms): 19 s on one H200.", "HSE06 electron–phonon couplings with the band edges in our DFT code (145 atoms): 164 s on one H100.", "DD-r²SCAN in our DFT code: both charges' relaxations, the points of both curves, and the searches for lower electronic states (145 atoms): 314 s on one H100.", "DD-r²SCAN relaxation of the perfect supercell, and band edges in the primitive cell, in our DFT code (144 atoms): 17 s on one H200.", "HISS in our DFT code: both charges' relaxations, the points of both curves, and the searches for lower electronic states (145 atoms): 295 s on one H100.", "HISS relaxation of the perfect supercell, and band edges in the primitive cell, in our DFT code (144 atoms): 49 s on one H200.", "r²SCAN in our DFT code: both charges' relaxations, the points of both curves, and the searches for lower electronic states (145 atoms): 1,262 s on 32 vCPUs (AMD EPYC 9755).", "r²SCAN relaxation of the perfect supercell, and band edges in the primitive cell, in our DFT code (144 atoms): 20 s on 32 vCPUs (AMD EPYC)."]}